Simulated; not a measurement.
{"formula": "Cu3NiSe4", "space_group": "P-43m", "property": "magnetic ground state among collinear orders", "method": {"name": "r²SCAN", "program": "dft", "known_error": "On metals of V to Ni other than oxides and halides in our tests, it told rightly whether a magnet has a net moment or is an antiferromagnet in 82 of 96, made strong magnets' net moments 14% too large on average, and gave moments to 13 of 22 that have no magnetic order. Its competing phases and elements may have used any of our builds. Put on one zero, their energies agreed within 0.13 meV per atom in nine of ten, but about one magnetic run in fifty ended in another state."}, "notes": ["The moments are spins alone, and a site's is that within a sphere whose radius is about 0.4 of its atom's shortest bond.", "Plain r²SCAN's moments in the antiferromagnetic metals that we tested were about right where the measured ones are large, but 1 to 2 μB too high where those are about 2 μB or less. Plain r²SCAN also gives moments, small or large, to many metals that have no magnetic order.", "Without a U, r²SCAN can turn an insulating sulfide or selenide with moments into a metal, as r²SCAN did GaV₄S₈ in our tests, though most such metals had no gap in HSE06 either."], "caution": "Some of these results are doubtful; see the notes after them.", "structure": {"cell": {"a": 5.471}, "sites": [["Cu", "3c", 0, 0.5, 0.5], ["Ni", "1b", 0.5, 0.5, 0.5], ["Se", "4e", 0.2496, 0.2496, 0.2496]], "relaxed_in": "r²SCAN", "starting_structure": "a calculated one from the Alexandria database"}, "values": {"magnetic_order": "antiferromagnetic", "kind_of_order_is_decided_in_this_method": true, "net_moment_μB_per_formula_unit": 0.0, "site_moments_μB": {"Cu": [0.04, -0.04, 0.0], "Ni": [0.74, -0.74], "Se": [0.06, -0.06]}, "list_of_orders": [{"order": "the ground state's order (spins opposed in 1/3 of the Ni–Ni pairs at 5.45 Å)", "energy_meV_per_magnetic_atom": -24}, {"order": "spins opposed in 2/3 of the Ni–Ni pairs at 5.45 Å", "energy_meV_per_magnetic_atom": -12.9}, {"order": "no moments", "energy_meV_per_magnetic_atom": 0}, {"order": "parallel spins", "energy_meV_per_magnetic_atom": 11.4}]}, "ground_state": {"method": "r²SCAN", "program": "dft", "energy_above_hull_meV_per_atom": 76}, "notes_on_the_results": {"notes": ["By their coarse meshes of k-points, the list's energies can be several meV off.", "Another structure of this formula, one from OQMD in space group I-42m, lies 29 meV per atom below the crystal.", "Spins are opposed in 1/3 of the Ni–Ni pairs at 5.47 Å and in 2/3 at 7.74 Å. The spins form alternating (100) layers, 5.5 Å apart. Only some starts reach its moments, and DFT often gives such a metal moments that the real one lacks, so this one's may not be real.", "This is the lowest state found from seven collinear starts. The list's distances and energies, per Ni, are from rougher runs with fewer k-points, on the structure to which parallel spins first relaxed. With the two compared states relaxed and with the full k-points, this state lies 12.6 meV per Ni below parallel spins.", "Parallel spins gain 13.5 meV per Ni over the state without moments, to which they first led, when they are relaxed from the opposed order's symmetrised structure and larger moments. That shifts atoms by up to 0.04 Å, and the gain includes any tilts or other moves that come with it. The comparison of the orders is with that state.", "In its magnetic order, a distortion strains the crystal by up to 0.6%, which is averaged out in the structure that is given."]}}